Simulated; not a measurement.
{"formula": "Al(TeO3)F", "space_group": "P2_1/c", "property": "Seebeck coefficient against doping and temperature", "of": {"carriers": "holes"}, "method": {"name": "Boltzmann equation at a constant relaxation time, on r²SCAN's bands with spin–orbit coupling", "program": "The DFT code and BoltzTraP2 26.3.1", "known_error": "In our only tests with gaps over 1 eV in r²SCAN, on three oxides and TiCoSb, whose gaps reach 2.2 eV, it fell short of all 14 measured coefficients, typically by a third."}, "notes": ["BoltzTraP2 interpolated the bands from 246 k-points that symmetry leaves distinct, and misses further points near the edges by about 2 meV.", "Each mass is that of one parabolic band with as many holes and the same conductivity or Seebeck coefficient.", "The values without an axis are for grains of all orientations side by side. In so low a symmetry the axes are the conductivity's principal ones, which are found anew at each doping and temperature.", "While one sign of carrier conducts, the coefficient depends on how the relaxation time changes with energy, and not on its length. The second set of values has scattering in proportion to the density of states, which in doped crystals missed measurements by more, nearly always falling short, and sometimes had the wrong sign.", "Doping only moves the Fermi level in the static crystal's bands, which is crude at 10²¹ per cm³. Phonon drag and polarons are left out, and whether the crystal can be so doped or so heated isn't calculated.", "The remaining notes are on the crystal's structure and ground state.", "The gap in r²SCAN is typically 20 to 30% too narrow, by our tests.", "With spin–orbit coupling a gap in r²SCAN is usually too narrow, so it needn't be nearer the real one than the gap without."], "caution": "Some of these results are doubtful; see the notes after them.", "structure": {"cell": {"a": 5.051, "b": 4.874, "c": 12.365, "beta": 106.39}, "sites": [["Al", "4e", 0.1043, 0.2466, 0.0669], ["Te", "4e", 0.3225, 0.1925, 0.8316], ["O", "4e", 0.0752, 0.0758, 0.696], ["O", "4e", 0.1102, 0.0627, 0.9296], ["O", "4e", 0.4507, 0.1245, 0.1504], ["F", "4e", 0.226, 0.5596, 0.0105]], "relaxed_in": "r²SCAN", "starting_structure": "a guess, made by putting other elements into another crystal's structure, and relaxing or resizing it with learned potentials"}, "values": {"net_doping_per_cm3": [1e+18, 1e+19, 1e+20, 1e+21], "seebeck_coefficient_microvolt_per_K": {"300 K": [639, 442, 248, 84], "600 K": [728, 530, 333, 151], "900 K": [777, 579, 381, 190]}, "seebeck_coefficient_with_scattering_by_density_of_states_microvolt_per_K": {"300 K": [587, 390, 200, 41], "600 K": [670, 472, 276, 94], "900 K": [720, 522, 324, 134]}, "seebeck_coefficient_by_axis_microvolt_per_K": {"best conducting": {"300 K": [640, 442, 249, 87], "600 K": [732, 534, 337, 156], "900 K": [782, 583, 386, 195]}, "second": {"300 K": [636, 439, 244, 86], "600 K": [727, 528, 332, 152], "900 K": [778, 579, 382, 191]}, "third": {"300 K": [645, 447, 251, 66], "600 K": [711, 513, 315, 123], "900 K": [752, 554, 356, 163]}}, "conductivity_over_relaxation_time_1e18_per_ohm_m_s": {"300 K": [0.015, 0.15, 1.5, 13], "600 K": [0.013, 0.13, 1.3, 11], "900 K": [0.01, 0.1, 1.0, 9.2]}, "conductivity_over_relaxation_time_by_axis_1e18_per_ohm_m_s": {"best conducting": {"300 K": [0.026, 0.26, 2.5, 22], "600 K": [0.022, 0.22, 2.1, 19], "900 K": [0.018, 0.18, 1.8, 16]}, "second": {"300 K": [0.014, 0.14, 1.4, 12], "600 K": [0.012, 0.12, 1.1, 10], "900 K": [0.0094, 0.094, 0.93, 8.4]}, "third": {"300 K": [0.006, 0.06, 0.6, 4.7], "600 K": [0.0047, 0.047, 0.46, 3.7], "900 K": [0.0035, 0.035, 0.34, 2.8]}}, "fermi_level_below_the_valence_band_top_eV": {"300 K": [-0.13, -0.07, -0.01, 0.1], "600 K": [-0.32, -0.2, -0.08, 0.07], "900 K": [-0.53, -0.35, -0.17, 0.03]}, "conductivity_mass_in_electron_masses": {"300 K": [1.8, 1.8, 1.9, 2.2], "600 K": [2.2, 2.2, 2.2, 2.6], "900 K": [2.7, 2.8, 2.8, 3.1]}, "seebeck_mass_in_electron_masses": {"300 K": [3.1, 3.1, 3.1, 2.9], "600 K": [3.1, 3.1, 3.1, 3.1], "900 K": [3.0, 3.0, 3.0, 2.9]}, "highest_power_factor_over_relaxation_time_1e10_W_per_m_K2_s": {"300 K": 11, "600 K": 25, "900 K": 33}, "doping_at_that_power_factor_per_cm3": {"300 K": 3e+20, "600 K": 9e+20, "900 K": 1e+21}, "seebeck_coefficient_at_that_power_factor_microvolt_per_K": {"300 K": 157, "600 K": 159, "900 K": 190}, "gap_of_these_bands_eV": 4.5}, "ground_state": {"method": "r²SCAN", "program": "dft", "energy_above_hull_meV_per_atom": 0, "magnetic_order": "none"}, "notes_on_the_results": {"notes": ["The bands have a gap of 4.50 eV, against a gap of 4.61 eV without spin–orbit coupling.", "Within 0.3 eV of their top, the valence bands have maxima at a point near k = (0.01, 0.44, 0.04) (2 valleys) and at the zone-boundary point k = (0, 0.5, 0.5) (one valley, 0.12 eV lower). Here k is in the reciprocal axes of the conventional cell. Valleys with a barrier of under 15 meV between them count as one.", "The highest power factor is sought among the dopings of 10¹⁷ to 10²¹ per cm³ that give the coefficient the carriers' own sign, and leave the Fermi level within 0.5 eV of the gap. At 900 K it is still rising at one of those limits."]}, "run_times": {"this_property": ["r²SCAN+SOC single point with band energies, 3 runs (24 atoms, 32 k-points): from 21 s (bands at 39 k-points) to 80 s (bands at 165 k-points) on 16 vCPUs (AMD EPYC), summing to 2.2 min.", "BoltzTraP2, band interpolation and Boltzmann transport (24 atoms, 13 bands, 246 irreducible k-points): 4 s on 4 vCPUs (AMD EPYC).", "BoltzTraP2, band interpolation and search for valleys (24 atoms, 13 bands, 246 irreducible k-points): 3 s on 4 vCPUs (AMD EPYC).", "Together these used 36 vCPU-minutes."]}}